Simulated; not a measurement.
{"formula": "Mn3Fe", "space_group": "Immm", "property": "electric field gradients and quadrupole couplings", "method": {"name": "r²SCAN", "program": "dft", "known_error": "In our tests on 74 crystals, none a known magnet or with a U, 83 quadrupole couplings lay typically 10% from the measured ones, but small ones can be far off, and in four salts with nearly degenerate d orbitals Fe's Mössbauer splittings were mostly 1.6 to 3 times too large."}, "notes": ["The gradients are for atoms at rest. Vzz is the tensor's principal value of largest size. A coupling is the size of eQVzz/h, for the isotope's tabulated quadrupole moment Q (Stone, IAEA, INDC(NDS)-0833, 2021). A site's number counts its element's sites in the structure's order.", "The gradients are those of the magnetic state, whose order, uneven filling of the orbitals or slight distortion can give a site a gradient or an asymmetry that the structure's symmetry forbids. Where it makes a site's atoms differ, the largest is given. An NQR line leaves out the hyperfine field of that order, which would split it.", "The remaining notes are on the crystal's structure and ground state.", "r²SCAN puts the magnetic metals Cr, Fe and Co too low in energy beside many of their compounds, so one that has been made can seem unstable, most of all where that element is among its competing phases.", "r²SCAN can give a metal moments that are too large, or that the real one lacks, and can choose the wrong order.", "r²SCAN's large moments on Mn made several metals' volumes over 5% too large in our tests."], "caution": "Some of these results are doubtful; see the notes after them.", "values": {"sites": {"Mn1": {"Vzz_1e21_V_per_m2": 3.19, "asymmetry": 0.99, "isotope": "55Mn", "quadrupole_coupling_size_MHz": 25.5, "highest_NQR_line_MHz": 6.75}, "Mn2": {"Vzz_1e21_V_per_m2": -1.7, "asymmetry": 0.32, "Vzz_axis": "along c", "isotope": "55Mn", "quadrupole_coupling_size_MHz": 13.6, "highest_NQR_line_MHz": 4.0}, "Fe": {"Vzz_1e21_V_per_m2": -1.98, "asymmetry": 0.38}}}, "structure": {"cell": {"a": 3.236, "b": 3.94, "c": 7.895}, "sites": [["Mn", "2a", 0, 0, 0], ["Mn", "4j", 0.5, 0, 0.2517], ["Fe", "2c", 0.5, 0.5, 0]], "relaxed_in": "r²SCAN", "starting_structure": "a calculated one from the Alexandria database"}, "ground_state": {"method": "r²SCAN", "program": "dft", "energy_above_hull_meV_per_atom": 47, "magnetic_order": "antiferromagnetic"}, "notes_on_the_results": {"notes": ["By Löwdin's projections, Mn1's d orbitals hold 5.75 electrons, and dxy + dx²−y² − (dxz + dyz)/2 − dz² is +0.10, with z along the axis of Vzz; Mn2's d orbitals hold 5.68 electrons, and dxy + dx²−y² − (dxz + dyz)/2 − dz² is −0.03, with z along the axis of Vzz. These counts move charge from anions to cations, so they compare only between sites with like neighbours, and to about 0.03 electron. A positive imbalance makes Vzz more positive, but uneven p orbitals, which aren't counted, often outweigh it.", "At Fe, a coarser mesh of k-points may change the gradient by up to a quarter, or by 0.04 × 10²¹ V/m² where it is small.", "Where the asymmetry is near 1, Vzz's sign and axis say little.", "The remaining notes are on the crystal's structure and ground state.", "The crystal's relaxation moved far from the starting structure.", "The crystal's relaxation began in space group Imm2 with 4 atoms in the primitive cell, and ended within 0.03 Å of the higher symmetry of space group Immm."]}, "run_times": {"this_property": ["r²SCAN single point with electric field gradients, 2 runs (8 atoms, spin-polarised): 37 s (1,848 k-points) and 76 s (3,780 k-points) on 16 vCPUs (AMD EPYC).", "r²SCAN single point (8 atoms, 1,944 k-points, spin-polarised): 48 s on 16 vCPUs (AMD EPYC).", "Together these used 43 vCPU-minutes."]}}